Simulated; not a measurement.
{"formula": "BaCuScTe3", "space_group": "Cmcm", "property": "band gap's change with temperature", "method": {"name": "the non-adiabatic theory of Allen, Heine and Cardona, with r²SCAN's electrons and harmonic phonons from displaced atoms in a supercell, and a learned potential's thermal expansion", "program": "VASP 6.6.1, with our DFT code for the Born charges, the electronic permittivity and the expansion's effect on the gap; UPET 0.3.1 for the learned potentials; phonopy 4.13.0 to test the phonons; and our own scripts for the force constants, the longest polar waves, Fröhlich's estimate and the expansion", "known_error": "In our tests on tetrahedral group IV, III–V and II–VI semiconductors, 12 slopes near 300 K were typically 12% off measurement, mostly too gentle, and 15 zero-point shifts 40% off (most against the values in Miglio et al., arXiv:2011.12765), mostly too large in size, but other crystals may err far more: in LiH the method missed nearly all of the gap's measured fall from 0 to 300 K."}, "notes": ["Each shift, and each change of the cell, is from the static crystal, whose atoms are at rest. A band edge's shift is positive upward in energy. The edges' wave vectors are the ground state's, and a real or warm crystal may order its valleys otherwise. Excitons, spin–orbit coupling and the phonons' anharmonicity are left out.", "The thermal expansion is by the quasi-harmonic approximation to first order, in the learned potential PET-OMAD, on a structure that the potential relaxed and DFT didn't. Its strains are put on the cell that is given, and DFT gives their effect on the gap.", "Such potentials' expansions are typically 10 to 20% off measurement, and sometimes far more, and they often err on which axis expands more.", "The phonons were calculated in one supercell, of 72 atoms and with one wave vector for its electrons, and interpolated to a mesh of 18×18×8, with a correction for longer polar waves.", "A broadening of the levels by 20 meV leaves the polar phonons' part of the slope unsure by about 20%, and usually too steep.", "With Te, spin–orbit coupling can change an edge and its shift.", "The vibrations are calculated without rVV10, in the cell that was relaxed with it.", "The real gap of some compounds of Cu widens with warming. If this is such a crystal, even the slope's sign may be wrong. After our tests, and with our DFT code, this method gave PbTe +0.03 meV/K in all and −0.08 at a fixed lattice, against a measured +0.3 to +0.5 (quoted in arXiv:1809.02643).", "Fröhlich's binding, αħω, is what the field of the polar phonons alone would give a carrier at its band edge, and is only for comparison. Its mass is the square of the mean of √m over directions and over the edge's bands, a polar phonon's energy from the edge.", "A band edge's k is in the reciprocal vectors of the cell that is given.", "The gap at 300 K is the ground state's gap without spin–orbit coupling plus the shift, so it has that gap's error.", "The remaining notes are on the crystal's structure and ground state.", "r²SCAN+rVV10 puts Cu's and Ag's filled d levels too high, so such a compound's gap is typically 0.6 to 1.1 eV too narrow, and can close.", "With spin–orbit coupling a gap in r²SCAN+rVV10 is usually too narrow, so it needn't be nearer the real one than the gap without."], "caution": "Some of these results are doubtful; see the notes after them.", "structure": {"cell": {"a": 4.317, "b": 14.662, "c": 10.981}, "sites": [["Ba", "4c", 0, 0.2485, 0.25], ["Cu", "4c", 0, 0.5344, 0.25], ["Sc", "4a", 0, 0, 0], ["Te", "4c", 0, 0.9328, 0.25], ["Te", "8f", 0, 0.3672, 0.5523]], "relaxed_in": "r²SCAN+rVV10", "starting_structure": "a calculated one, made by putting other elements into a structure from the Materials Project or the Crystallography Open Database and relaxing it with the learned potential PET-OMat"}, "values": {"slope_at_300_K_meV_per_K": 0.13, "zero_point_shift_meV": -26, "shift_at_300_K_meV": 15, "change_from_0_to_300_K_meV": 41, "band_gap_at_300_K_in_r²SCAN+rVV10_eV": 0.43, "by_vibrations_at_a_fixed_lattice": {"slope_at_300_K_meV_per_K": -0.06, "zero_point_shift_meV": -41, "shift_at_300_K_meV": -50}, "by_thermal_expansion": {"slope_at_300_K_meV_per_K": 0.19, "zero_point_shift_meV": 15, "shift_at_300_K_meV": 65}, "valence_edge_at_a_fixed_lattice": {"at": "Γ", "slope_at_300_K_meV_per_K": -0.02, "zero_point_shift_meV": 13, "shift_at_300_K_meV": 6}, "conduction_edge_at_a_fixed_lattice": {"at": "the zone-boundary point k = (0, 1, 0)", "slope_at_300_K_meV_per_K": -0.08, "zero_point_shift_meV": -28, "shift_at_300_K_meV": -44}, "frohlich_coupling": {"hole": 0.79, "electron": 1.0}, "frohlich_binding_meV": {"hole": 17, "electron": 22}, "frohlich_mass_m_e": {"hole": 0.36, "electron": 0.63}, "mean_electronic_permittivity": 9.6, "mean_static_permittivity": 18.9, "mean_polar_phonon_meV": 22, "mean_phonon_meV": 14, "rms_displacement_along_one_axis_pm": {"Sc": {"0 K": 5.1, "300 K": 10.9}, "Cu": {"0 K": 5.4, "300 K": 13.5}, "Te": {"0 K": 3.9, "300 K": 10.1}, "Ba": {"0 K": 4.2, "300 K": 11.6}}, "volume_change_in_a_learned_potential_percent": {"0 K": 0.45, "300 K": 1.92}, "axes_change_at_300_K_in_a_learned_potential_percent": {"a": 1.13, "b": 0.3, "c": 0.48}}, "ground_state": {"method": "r²SCAN+rVV10", "program": "our DFT code", "energy_above_hull_meV_per_atom": 0, "band_gap_eV": 0.42, "band_gap_with_spin_orbit_eV": 0.22, "magnetic_order": "none"}, "notes_on_the_results": {"notes": ["A second learned potential, PET-MAD, gives its own expansion, likewise of a structure that it relaxed, which moves the gap by +10 meV at 0 K and +38 meV at 300 K, with a slope of +0.113 meV/K.", "Halving that mesh moves the shifts at 0 and 300 K by 11 and 7 meV, and the slope by 0.02 meV/K.", "The conduction edge's shift was taken 0.05 Å⁻¹ from it, at the nearest point that the sums' meshes hold, which makes it less sure.", "In VASP's runs for the vibrations, the gap between the wave vectors of the ground state's edges is 0.44 eV before any shift."]}, "run_times": {"this_property": ["Our DFT code, r²SCAN single point (12 atoms, 120 k-points): 29 s on 4 vCPUs (Intel Xeon).", "Our DFT code, r²SCAN DFPT permittivity and Born charges with their ground state (12 atoms, 120 k-points, 240-point k-mesh for the density and further k-points of its own for the field's response): 18 min on 4 vCPUs (Intel Xeon Platinum 8124M).", "The learned potential PET-OMAD, relaxation, and quasi-harmonic phonons in supercells (12-atom unit cell): 1.7 min on 4 vCPUs (AMD EPYC).", "Our DFT code, r²SCAN+rVV10 single point, 7 runs (12 atoms, 120 k-points): 22 to 29 s each on 4 vCPUs (Intel Xeon), summing to 3.2 min.", "Our DFT code, r²SCAN+rVV10 single point with band energies, 7 runs (12 atoms, 80 k-points, bands at 54 k-points): 10 to 21 s each on 16 vCPUs (Intel Xeon), summing to 1.7 min.", "Our DFT code, r²SCAN+rVV10 single point with band energies (12 atoms, 80 k-points, bands at 1 k-point): 16 s on 4 vCPUs (AMD EPYC).", "The learned potential PET-MAD, relaxation, and quasi-harmonic phonons in supercells (12-atom unit cell): 95 s on 4 vCPUs (AMD EPYC)."]}}